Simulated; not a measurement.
{"formula": "VTeF2", "space_group": "P2/c", "property": "relaxed structure and formation energy", "method": {"name": "r²SCAN+U+rVV10 (U = 1 eV on V)", "program": "dft", "known_error": "On oxides and halides with a U in our tests, it missed measured formation enthalpies by 0.03 eV per atom and volumes by 2% on average; but in 131 F-rich crystals, r²SCAN+rVV10, mostly without a U, made every volume smaller than the measured one, by 6% on average. Its competing phases and elements may have used one too. Put on one zero, their energies agreed within 0.13 meV per atom in nine of ten, but about one magnetic run in fifty ended in another state."}, "notes": ["A learned potential took the relaxation's first steps, and DFT finished it. No distortion of lower symmetry was looked for, except any that an order of spins or orbitals brings, so the crystal may be unstable against one.", "The values with spin–orbit coupling rest on a further run, with no atom moved and the spins started along c. All the others leave it out.", "The hull is built from a list of measured and predicted phases of these elements, in the same method. Most of those were relaxed by a learned potential and then loosely by DFT, which in a few left the potential's cell as it was.", "The energies of the metals with a U, and of O₂, F₂ and Cl₂, each have a shift that is fitted to measured formation enthalpies.", "In our tests on fluorides of Cr and Co, the method favoured the metal's higher valence by about 0.2 eV per metal atom, which bears on the energy above the hull.", "The states at the Fermi level are averaged over about 0.1 eV.", "The formation energy is relative to V's fitted energy, trigonal Te and F₂'s fitted energy.", "Our list of phases has no other structure of this formula, so none was compared.", "r²SCAN+U+rVV10 can choose the wrong magnetic order, or give one to a crystal that really has none.", "With a U, an order of the d orbitals can distort a crystal far more than it really does."], "caution": "Some of these results are doubtful; see the notes after them.", "values": {"formation_energy_eV_per_atom": -2.098, "energy_above_hull_meV_per_atom": 147, "band_gap_eV": 0.0, "states_at_fermi_level_per_eV_per_atom": 0.2, "unenhanced_sommerfeld_coefficient_mJ_per_K2_per_mol_of_atoms": 0.47, "density_g_per_cm3": 4.87, "volume_Å3_per_atom": 18.46, "magnetic_order": "antiferromagnetic", "kind_of_order_is_decided_in_this_method": true, "net_moment_μB_per_formula_unit": 0.0, "formation_energy_with_spin_orbit_eV_per_atom": -2.104, "band_gap_with_spin_orbit_eV": 0.0, "states_at_fermi_level_with_spin_orbit_per_eV_per_atom": 0.17, "dimensions_of_bonding": 2, "is_polar": false, "nearest_neighbours_Å": {"V–F": 2.08, "Te–Te": 2.92}, "neighbours": {"V": "6 F (4 at 2.08 and 2 at 2.11 Å) [VF₆ octahedron, angles 76 to 104°]", "Te": "4 Te (2 at 2.92 and 2 at 3.10 Å)", "F": "3 V (2 at 2.08 and 1 at 2.11 Å)"}, "shortest_distances_of_other_pairs_Å": {"V–V": 3.1}, "lowest_mixture_of_other_formulas": [{"formula": "VF2", "space_group": "P4_2/mnm", "share_of_atoms": 0.75, "formation_energy_eV_per_atom": -2.994, "structure_is_from": "the Materials Project"}, {"formula": "Te", "share_of_atoms": 0.25}], "energy_above_that_mixture_meV_per_atom": 147}, "structure": {"cell": {"a": 8.211, "b": 3.097, "c": 5.831, "beta": 95.02}, "sites": [["V", "2e", 0, 0.2456, 0.25], ["Te", "2f", 0.5, 0.0088, 0.25], ["F", "4g", 0.1151, 0.2557, 0.9398]], "relaxed_in": "r²SCAN+U+rVV10 (U = 1 eV on V)", "before_relaxation": {"source": "a calculated one from the Alexandria database", "space_group": "R-3m", "cell": {"a": 3.259, "c": 29.1}, "sites": [["V", "3a", 0, 0, 0], ["Te", "3b", 0, 0, 0.5], ["F", "6c", 0, 0, 0.3669]]}}, "notes_on_the_results": {"notes": ["The crystal's relaxation began in space group R-3m with 4 atoms in the primitive cell, and didn't keep that symmetry.", "Through its 6 F, V shares edges with 6 V. That count leaves out Te.", "The strongest bonds, judged by their lengths, form layers, and the shortest contact between those is Te–F at 3.54 Å.", "Occupations of the d shells' natural orbitals, out of 1 for each spin, with U = 1 eV on V: V, majority 0.99 × 2, 0.96, 0.12, 0.11 and minority 0.10, 0.09, 0.04, 0.03 × 2.", "The electrons with a U may settle in several states, and this is the lowest that a search found in this cell. The orbitals with a U have less symmetry than the starting structure, and the atoms were free to follow.", "Its electrons could fill whole bands, but these overlap the next by at least 1.55 eV.", "The crystal comes out as a metal with its U, which suits insulators: a U favours moments, and an order of charges or orbitals that would open a gap can be missed."]}, "run_times": {"relaxation_and_ground_state": ["The learned potential PET-OMat, first guess at the structure, which DFT may not use (4 atoms): 10 s on 4 vCPUs (AMD EPYC).", "r²SCAN+U+rVV10 single point, 20 runs: from 7 s (4 atoms, 400 k-points, light settings) to 20 s (4 atoms, 1,600 k-points, spin-polarised, light settings) on 4 vCPUs (AMD EPYC), summing to 3.8 min.", "r²SCAN+U+rVV10 single point, 21 runs (spin-polarised, light settings): from 6 s (8 atoms, 216 k-points) to 47 s (16 atoms, 400 k-points) on 16 vCPUs (AMD EPYC), summing to 4.5 min.", "r²SCAN+U+rVV10 search for the lowest filling of the orbitals, 3 runs (spin-polarised, light settings): from 10 s (4 atoms, 49 k-points) to 21 s (16 atoms, 12 k-points) on 4 vCPUs (AMD EPYC), summing to 41 s.", "r²SCAN+U+rVV10 relaxation, 22 runs (spin-polarised): from 6 s (4 atoms, 578 k-points, 6 steps) to 3.2 min (8 atoms, 1,728 k-points, 8 steps) on 16 vCPUs (AMD EPYC), summing to 26 min.", "r²SCAN+U+rVV10 single point with band energies (16 atoms, 864 k-points, bands at 227 k-points, spin-polarised): 1.9 min on 16 vCPUs (AMD EPYC).", "r²SCAN+U+rVV10 single point with density of states (16 atoms, 60 k-points, 480-point k-mesh for the density of states, spin-polarised): 28 s on 16 vCPUs (AMD EPYC).", "r²SCAN+U+rVV10+SOC single point with density of states (16 atoms, 60 k-points, 480-point k-mesh for the density of states): 9.6 min on 16 vCPUs (AMD EPYC).", "Together these used 12 vCPU-hours."]}}